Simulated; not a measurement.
{"molecule": "YMe", "what": "The cross section and rate for the ionisation of methylyttrium by electrons, with its polarisability, in the gas", "formula": "CH3Y", "ligands": {"Me": "methyl"}, "about": "Each species is calculated as one molecule in vacuum, in its lowest form found. Molecules are chosen to fill series, and some have never been made.", "series": ["The ions of MMe, in the gas", "The ions of YX, in the gas", "The ions of YMeₙ, in the gas"], "method": {"structure": "The lowest form found of the neutral, a singlet, from starts that the learned potential OrbMol-v2 proposed. It was relaxed in ωB97X-D3(BJ), in PySCF.", "cross_section": "The binary-encounter-Bethe (BEB) model of Kim and Rudd (Phys. Rev. A 50, 3954), a formula with no fitted constant, on the binding and kinetic energies of Hartree–Fock orbitals from PySCF 2.15.1. Those are in def2-TZVP. The level with the largest share (99%) of the orbital that ωB97X-D3(BJ)'s ion lacks is moved to ωB97M-V's vertical ionisation energy, as is any that lies above that, and the others keep Hartree–Fock's energies, which are often too deep. The rates depend strongly on those levels, so they're rougher than the peak. It's the total over all the ions that a collision gives, but leaves out excitation followed by autoionisation. Orbitals of like energies are listed together. Atoms beyond Ne have that basis uncontracted, and SBKJC core potentials, after Huo and Kim (Chem. Phys. Lett. 319, 576). Ionisation from those cores is left out.", "on_G₀W₀'s_levels": "The same sum, on ωB97X-D3(BJ)'s orbitals in that basis, with their binding energies from PySCF's G₀W₀ (density-fitted, by analytic continuation), and with no level moved. Each estimates a band of the photoelectron spectrum, without spin–orbit coupling, though beyond about 20 eV a real band often breaks up into satellites. Levels that DFT puts deeper than 40 eV only keep DFT's energies, and are marked so. A level's make-up is Löwdin's, in the free atoms' orbitals.", "dipole_and_polarisability": "ωB97M-V without its VV10 term, in PySCF, with all electrons in x2c-TZVPPall and diffuse functions. The polarisability is the electronic part alone, from the dipole in small static fields."}, "checks_against_measurements": ["On 1 measured peak cross section of a transition metal's compound, BEB on Hartree–Fock's levels is off by 0.30 Å² (2.0%), but that is too few to judge. BEB on G₀W₀'s levels is off by 9.7%.", "The rates, and the cross sections away from the peak, aren't checked.", "On 23 measured first photoelectron bands of transition metals' compounds (mostly closed shells), G₀W₀ is off by a mean of 0.25 eV (2.6%) and at most 0.7 eV, which passes the limit of 5% that was set beforehand. Their deeper levels aren't checked.", "On 16 measured polarisabilities (of hydrides, halides, three metallocenes and OsO4), ωB97M-V is off by a mean of 0.31 Å³ (3.6%), which passes the limit of 6% that was set beforehand, as do its trends. It had no case like this one, so this counts as unchecked."], "vertical_ionisation_energy_eV": {"ωB97M-V": 6.18, "PBE0-D3(BJ)": 5.98, "r²SCAN-D4": 5.78, "B2GP-PLYP-D3(BJ)": 6.08, "CCSD(T)": 6.23}, "Hartree–Fock_orbitals_[binding_eV,kinetic_eV,electrons]": [[5.6, 9.2, 2, "moved to the ionisation energy"], [10.1, 30.0, 2], [14.3, 24.5, 4], [24.2, 32.9, 2], [36.4, 36.5, 6], [61.9, 24.6, 2], [303.9, 435.9, 2]], "BEB_cross_section_Å²": {"8 eV": 1.51, "10 eV": 2.89, "12 eV": 4.14, "15 eV": 5.58, "20 eV": 7.46, "30 eV": 9.15, "50 eV": 9.8, "70 eV": 9.46, "100 eV": 8.62, "200 eV": 6.32, "500 eV": 3.53, "1000 eV": 2.1}, "its_peak": {"eV": 49, "Å²": 9.8}, "BEB_rate_coefficient_for_Maxwellian_electrons_m³_per_s": {"kT = 2 eV": {"value": 3.2e-15, "with_the_methods'_highest_and_lowest_ionisation_energies": [3.1e-15, 4.4e-15]}, "kT = 3 eV": {"value": 1.2e-14, "with_the_methods'_highest_and_lowest_ionisation_energies": [1.2e-14, 1.5e-14]}, "kT = 5 eV": {"value": 4e-14, "with_the_methods'_highest_and_lowest_ionisation_energies": [4e-14, 4.8e-14]}, "kT = 10 eV": {"value": 1.2e-13, "with_the_methods'_highest_and_lowest_ionisation_energies": [1.2e-13, 1.3e-13]}}, "on_G₀W₀'s_levels": {"G₀W₀_levels_[binding_eV,kinetic_eV,electrons,make-up]": [[6.0, 10.9, 2, "81% Y 5s"], [9.4, 30.5, 2, "70% C 2p"], [13.4, 25.1, 4, "57% C 2p, 38% H 1s"], [21.1, 33.7, 2, "50% C 2s, 41% H 1s"], [33.3, 36.5, 6, "99% Y 4p"], [54.7, 24.7, 2, "99% Y 4s", "DFT's"], [278.1, 435.5, 2, "99% C 1s", "DFT's"]], "BEB_cross_section_Å²": {"8 eV": 1.61, "10 eV": 3.05, "12 eV": 4.35, "15 eV": 5.95, "20 eV": 7.94, "30 eV": 9.8, "50 eV": 10.6, "70 eV": 10.2, "100 eV": 9.33, "200 eV": 6.83, "500 eV": 3.8, "1000 eV": 2.26}, "its_peak": {"eV": 49, "Å²": 10.6}, "BEB_rate_coefficient_for_Maxwellian_electrons_m³_per_s": {"kT = 2 eV": 3.5e-15, "kT = 3 eV": 1.3e-14, "kT = 5 eV": 4.3e-14, "kT = 10 eV": 1.3e-13}, "agreement": "Its first level, at 6.03 eV, is 2% below ωB97M-V's vertical ionisation energy. Its peak is 8% above that on Hartree–Fock's levels, and its rate at kT = 3 eV is 7% above theirs."}, "in_ωB97M-V": {"dipole_moment_D": 1.16, "mean_polarisability_Å³": 21.1}, "atoms_in_ωB97X-D3(BJ)_Å": "Y 0.000 0.000 0.000; C 0.905 -0.594 1.984; H 1.006 -1.685 2.074; H 1.909 -0.160 2.104; H 0.294 -0.247 2.829", "run_times": ["ωB97X-D3(BJ) relaxations of a neutral species, with its vibrations, and its single points in four functionals and with spin–orbit coupling, and its ions at that structure, its Hartree–Fock orbitals and its dipole in small fields, in PySCF (5 atoms): 241 s on 4 vCPUs (AMD EPYC).", "ωB97X-D3(BJ) single points of a neutral and its cation, with the neutral's Hartree–Fock orbitals and G0W0 levels, in PySCF (5 atoms): 13 s on 4 vCPUs (AMD EPYC)."]}